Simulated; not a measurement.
{"formula": "Cs2Np2PuTe6", "space_group": "C2/m", "property": "orbital make-up of the electronic states", "method": {"name": "r²SCAN+rVV10, with Löwdin's projections of the states", "program": "our DFT code", "known_error": "In our tests on 61 crystals, our DFT code and VASP agreed within 0.05 eV on a centre and 1 point on a share nine times in ten, but another choice of orbitals often changes a share by 10 to 60% of itself, and typically moves a centre by 0.1 eV, or by 0.3 for an early metal's d and 0.7 for a metal's p."}, "notes": ["Our DFT code projects the states on free atoms' orbitals, made orthogonal by Löwdin's method, and our own script averages over energy, so counts and shares are approximate.", "A shell's centre is the mean energy of the middle 80% of its filled states, over all its element's atoms, and its marks are the means around their 10% and 90% points. Its count includes its share of the bonds, so a formally empty shell has one too.", "Energies are from the Fermi level, and states are counted down to −12 eV, or −17 for Cs 5p, Np 6d, Pu 6d, Te 5s and Te 5p. A shell may have gaps between its marks, so its centre is a mean and needn't be a level. Weight in a distant band can pull a mark far out, and the centre too.", "In reality the 5f states of Np and Pu are much changed by spin–orbit coupling and by correlation, which are left out, so their figures are only a rough guide.", "Densities of states are of both spins, and are converged to about 5%, except beside narrow peaks and in dips. Those at the Fermi level are averaged over about 0.1 eV, so beside a steep edge they take in its tail.", "The empty d shell of Cs isn't projected on, though those of Ca, Sr and Ba are. So the other atoms' figures take in part of that weight, and can read up to about a fifth higher than they would beside one of those three.", "The rest of the states lies in shells that aren't named, such as most elements' outer s, or in no orbital, as between the atoms. Most metals' empty p shells aren't projected on, so their neighbours' counts and shares take in part of that weight.", "The d shells of Np and Pu are wide enough to take in part of the neighbours' states, so their weight in the filled states and at the Fermi level can be too high.", "These states are calculated without spin–orbit coupling, which would split Cs 5p and Te 5p.", "The remaining notes are on the crystal's structure and ground state.", "A partly filled 5f shell has several states in r²SCAN, and a calculation can end in one that is up to 0.1 eV per atom above the lowest, with another gap and another ranking of the magnetic orders. In our tests, r²SCAN's volumes for metals with moments on uranium, plutonium or americium ran from 6% too small to 15% too large.", "The ground state's moments on neptunium and plutonium are the spins alone, without the orbital moments that spin–orbit coupling brings. The real moments on neptunium and plutonium, and their order, may be quite different, and in many such metals they vanish.", "DFT can miss strong correlation in the 5f bands of neptunium and plutonium, so the real states at the Fermi level may be quite different.", "r²SCAN+rVV10 can give a metal moments that are too large, or that the real one lacks, and can choose the wrong order."], "caution": "The crystal's structure or ground state is in some doubt; see the notes after the results.", "structure": {"cell": {"a": 7.748, "b": 13.432, "c": 9.445, "beta": 106.17}, "sites": [["Cs", "4g", 0, 0.1672, 0], ["Np", "4h", 0, 0.3326, 0.5], ["Pu", "2c", 0, 0, 0.5], ["Te", "4i", 0.2662, 0, 0.3082], ["Te", "8j", 0.2316, 0.1636, 0.6933]], "relaxed_in": "r²SCAN+rVV10", "starting_structure": "a calculated one from the Alexandria database"}, "values": {"filled_shells": {"Cs 5p": {"electrons_per_atom": 6.0, "centre_eV": -8.97, "lower_mark_eV": -9.3, "upper_mark_eV": -8.8}, "Np 6d": {"electrons_per_atom": 2.1, "centre_eV": null, "lower_mark_eV": null, "upper_mark_eV": -1.4}, "Np 5f": {"electrons_per_atom": 4.1, "centre_eV": -0.84, "lower_mark_eV": -1.7, "upper_mark_eV": -0.4}, "Pu 6d": {"electrons_per_atom": 2.3, "centre_eV": null, "lower_mark_eV": null, "upper_mark_eV": -1.4}, "Pu 5f": {"electrons_per_atom": 5.2, "centre_eV": -1.42, "lower_mark_eV": -2.2, "upper_mark_eV": -0.4}, "Te 5s": {"electrons_per_atom": 1.7, "centre_eV": -10.47, "lower_mark_eV": -10.8, "upper_mark_eV": -9.3}, "Te 5p": {"electrons_per_atom": 4.5, "centre_eV": -1.99, "lower_mark_eV": -3.1, "upper_mark_eV": -1.0}}, "states_at_the_fermi_level_per_eV_per_atom": 0.1, "mean_states_per_eV_per_atom_in_ranges_from_the_fermi_level": {"−1.5 to 0 eV": 1.08, "−0.3 to 0 eV": 0.29, "0 to 0.3 eV": 0.6, "0 to 1.5 eV": 0.51}, "shares_at_the_fermi_level_percent": {"Pu 5f": 53, "Te 5p": 19, "Np 5f": 17, "Np 6d": 8, "Pu 6d": 1, "Te 5s": 1, "the rest": 2}, "states_at_the_fermi_level_per_eV_per_atom_of_its_element": {"Np 6d": 0.044, "Np 5f": 0.099, "Pu 6d": 0.01, "Pu 5f": 0.6, "Te 5s": 0.001, "Te 5p": 0.037}}, "ground_state": {"method": "r²SCAN+rVV10", "program": "our DFT code", "energy_above_hull_meV_per_atom": 14, "magnetic_order": "ferromagnetic"}, "notes_on_the_results": {"notes": ["Part of Np 6d lies far down, among the s bands, which pull its lower mark down to −10.3 eV, and can pull its centre too, which comes out at −3.05 eV, so neither is given as a value.", "Part of Pu 6d lies far down, among the s bands, which pull its lower mark down to −10.5 eV, and can pull its centre too, which comes out at −3.50 eV, so neither is given as a value.", "Within 1.5 eV of the Fermi level the density of states, per eV and atom and averaged over about 0.1 eV, is highest (2.22) at −0.75 eV. It stays above half of that from −0.88 to −0.63 eV. Unaveraged, it is under 0.002, as in a gap or a very light band, from about +0.87 to +1.17 eV.", "The remaining notes are on the crystal's structure and ground state.", "The ground state's bands, in r²SCAN+rVV10, touch or overlap only slightly, and that functional can close a real gap.", "Spin–orbit coupling takes the ground state's density of states at the Fermi level from 0.10 to 0.33 per eV per atom."]}, "run_times": {"this_property": ["Our DFT code, r²SCAN+rVV10 single point with density of states (11 atoms, 144 k-points, 800-point k-mesh for the density of states, spin-polarised): 14 min on 16 vCPUs (Intel Xeon)."]}}